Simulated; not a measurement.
{"formula": "BaZn2Ga6", "space_group": "P4/mmm", "property": "orbital make-up of the electronic states", "method": {"name": "r²SCAN, with Löwdin's projections of the states", "program": "our DFT code", "known_error": "In our tests on 61 crystals, our DFT code and VASP agreed within 0.05 eV on a centre and 1 point on a share nine times in ten, but another choice of orbitals often changes a share by 10 to 60% of itself, and typically moves a centre by 0.1 eV, or by 0.3 for an early metal's d and 0.7 for a metal's p."}, "notes": ["Our DFT code projects the states on free atoms' orbitals, made orthogonal by Löwdin's method, and our own script averages over energy, so counts and shares are approximate.", "A shell's centre is the mean energy of the middle 80% of its filled states, over all its element's atoms, and its marks are the means around their 10% and 90% points. Its count includes its share of the bonds, so a formally empty shell has one too.", "In our tests against measurement (in arXiv:1505.05245 and arXiv:2007.11150), r²SCAN put the d states of Zn and Cd 1.6 to 3.2 eV too high.", "Energies are from the Fermi level, and states are counted down to −17 eV. A shell may have gaps between its marks, so its centre is a mean and needn't be a level. Weight in a distant band can pull a mark far out, and the centre too.", "Densities of states are of both spins, and are converged to about 5%, except beside narrow peaks and in dips. Those at the Fermi level are averaged over about 0.1 eV, so beside a steep edge they take in its tail.", "The rest of the states lies in shells that aren't named, such as most elements' outer s, or in no orbital, as between the atoms. Most metals' empty p shells aren't projected on, so their neighbours' counts and shares take in part of that weight.", "The empty d shell of Ba is projected on for the shares, and not for the counts.", "The d shell of Ba is wide enough to take in part of the neighbours' states, so its weight at the Fermi level can be too high.", "These states are calculated without spin–orbit coupling, which would split Ba 5p."], "structure": {"cell": {"a": 4.82, "c": 7.819}, "sites": [["Ba", "1a", 0, 0, 0], ["Zn", "2h", 0.5, 0.5, 0.1589], ["Ga", "1b", 0, 0, 0.5], ["Ga", "1d", 0.5, 0.5, 0.5], ["Ga", "4i", 0, 0.5, 0.3216]], "relaxed_in": "r²SCAN", "starting_structure": "a calculated one from the Alexandria database"}, "values": {"filled_shells": {"Ba 5p": {"electrons_per_atom": 5.9, "centre_eV": -13.71, "lower_mark_eV": -13.8, "upper_mark_eV": -13.0}, "Zn 3d": {"electrons_per_atom": 10.0, "centre_eV": -7.62, "lower_mark_eV": -8.0, "upper_mark_eV": -7.3}, "Ga 4s": {"electrons_per_atom": 1.3, "centre_eV": -5.58, "lower_mark_eV": -10.2, "upper_mark_eV": -1.6}, "Ga 4p": {"electrons_per_atom": 2.2, "centre_eV": -3.84, "lower_mark_eV": -9.3, "upper_mark_eV": -0.7}}, "states_at_the_fermi_level_per_eV_per_atom": 0.3, "mean_states_per_eV_per_atom_in_ranges_from_the_fermi_level": {"−1.5 to 0 eV": 0.36, "−0.3 to 0 eV": 0.29, "0 to 0.3 eV": 0.35, "0 to 1.5 eV": 0.33}, "shares_at_the_fermi_level_percent": {"Ga 4p": 59, "Ga 4s": 18, "Ba 5d": 10, "Zn 3d": 1, "the rest": 12}, "states_at_the_fermi_level_per_eV_per_atom_of_its_element": {"Ba 5d": 0.28, "Zn 3d": 0.009, "Ga 4s": 0.08, "Ga 4p": 0.26}}, "ground_state": {"method": "r²SCAN", "program": "our DFT code", "energy_above_hull_meV_per_atom": 108, "magnetic_order": "none"}, "notes_on_the_results": {"notes": ["Within 1.5 eV of the Fermi level the density of states, per eV and atom and averaged over about 0.1 eV, is highest (0.47) at −1.15 eV. Within 1.5 eV of the Fermi level it is lowest (0.24) at +0.50 eV."]}, "run_times": {"this_property": ["Our DFT code, r²SCAN single point with density of states, 2 runs (9 atoms, 320 k-points, 1,764-point k-mesh for the density of states): 14 to 17 s each on 16 vCPUs (AMD EPYC).", "Of these, the runs added for the analysis of the shells (methods run: r²SCAN) used 3.7 vCPU-minutes.", "Of these, the runs added for the analysis of the Fermi level (methods run: r²SCAN) used 4.5 vCPU-minutes.", "A calculation may also rest on runs that weren't added for it."]}}